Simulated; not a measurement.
{"formula": "Sc2MnFe3", "space_group": "P6_3/mmc", "property": "relaxed structure and formation energy", "method": {"name": "r²SCAN", "program": "dft", "known_error": "On magnetic metals in our tests, it missed measured formation enthalpies by 0.08 eV per atom and volumes by 2% on average. Its competing phases and elements may have used any of our builds. Put on one zero, their energies agreed within 0.13 meV per atom in nine of ten, but about one magnetic run in fifty ended in another state."}, "notes": ["A learned potential took the relaxation's first steps, and DFT finished it. No distortion of lower symmetry was looked for, except any that an order of spins or orbitals brings, so the crystal may be unstable against one.", "The hull is built from a list of measured and predicted phases of these elements, in the same method. Most of those were relaxed by a learned potential and then loosely by DFT, which in a few left the potential's cell as it was.", "In our tests the cohesive energies of 22 transition metals missed by 0.4 eV per atom on average, and a compound carries its elements' errors in proportion.", "The states at the Fermi level are averaged over about 0.1 eV.", "Our list of phases has no other structure of this formula, so none was compared.", "r²SCAN puts the magnetic metals Cr, Fe and Co too low in energy beside many of their compounds, so one that has been made can seem unstable, most of all where that element is among its competing phases. In our tests, the formation energies of CoSb, Co₂P, Zr₂Co, HfCo₂, FeGe, FeSi and Cr₃Si lay about 0.1 to 0.2 eV per atom above measured ones, but those of Pt's alloys with Cr or Fe (CrPt₃, FePt, FePt₃ and Fe₃Pt) lay about as far below.", "r²SCAN can give a metal moments that are too large, or that the real one lacks, and can choose the wrong order."], "caution": "Some of these results are doubtful; see the notes after them.", "values": {"formation_energy_eV_per_atom": -0.085, "energy_above_hull_meV_per_atom": 73, "cohesive_energy_eV_per_atom": 4.3, "band_gap_eV": 0.0, "states_at_fermi_level_per_eV_per_atom": 0.78, "unenhanced_sommerfeld_coefficient_mJ_per_K2_per_mol_of_atoms": 1.83, "density_g_per_cm3": 5.78, "volume_Å3_per_atom": 14.95, "magnetic_order": "antiferromagnetic", "kind_of_order_is_decided_in_this_method": true, "net_moment_μB_per_formula_unit": 0.0, "dimensions_of_bonding": 3, "is_polar": false, "nearest_neighbours_Å": {"Fe–Fe": 2.44, "Mn–Fe": 2.54, "Sc–Fe": 2.93}, "neighbours": {"Sc": "9 Fe (6 at 2.93 and 3 at 2.94 Å), 3 Mn at 2.95 Å and 4 Sc (1 at 3.02 and 3 at 3.10 Å)", "Mn": "6 Fe at 2.54 Å and 6 Sc at 2.95 Å [icosahedron]", "Fe": "4 Fe (2 at 2.44 and 2 at 2.59 Å), 2 Mn at 2.54 Å and 6 Sc (4 at 2.93 and 2 at 2.94 Å) [icosahedron]"}, "lowest_mixture_of_other_formulas": [{"formula": "ScFe2", "space_group": "Fd-3m", "share_of_atoms": 0.75, "formation_energy_eV_per_atom": -0.164, "structure_is_from": "the Materials Project"}, {"formula": "ScMn2", "space_group": "Fd-3m", "share_of_atoms": 0.25, "formation_energy_eV_per_atom": -0.138, "structure_is_by_analogy": true}], "energy_above_that_mixture_meV_per_atom": 73}, "structure": {"cell": {"a": 5.029, "c": 8.191}, "sites": [["Sc", "4f", "1/3", "2/3", 0.0655], ["Mn", "2a", 0, 0, 0], ["Fe", "6h", 0.8283, 0.6566, 0.25]], "relaxed_in": "r²SCAN", "before_relaxation": {"source": "a calculated one from the Alexandria database", "space_group": "P6_3/mmc", "cell": {"a": 4.908, "c": 7.99}, "sites": [["Sc", "4f", "1/3", "2/3", 0.0627], ["Mn", "2a", 0, 0, 0], ["Fe", "6h", 0.8315, 0.663, 0.25]]}}, "notes_on_the_results": {"notes": ["The formation energy is relative to hcp Sc (ferromagnetic in r²SCAN, unlike the real metal; the moments lower that metal by about 40 meV per Sc atom), antiferromagnetic δ-Mn (lower in r²SCAN than its usual form) and ferromagnetic bcc Fe.", "In its magnetic order, a distortion shifts atoms by up to 0.03 Å, which is averaged out in the structure that is given."]}, "run_times": {"relaxation_and_ground_state": ["The learned potential PET-OMat, first guess at the structure, which DFT may not use (12 atoms): 10 s on 4 vCPUs (AMD EPYC).", "r²SCAN single point, 2 runs (12 atoms, spin-polarised): 35 s (320 k-points, light settings) and 49 s (75 k-points) on 4 vCPUs (Intel Xeon).", "r²SCAN relaxation, 5 runs (12 atoms, 320 k-points, spin-polarised): from 26 s (9 steps) to 44 s (7 steps) on 16 vCPUs (Intel Xeon), summing to 2.6 min.", "r²SCAN single point, 6 runs (12 atoms, 320 k-points, spin-polarised, light settings): 17 to 37 s each on 4 vCPUs (Intel Xeon), summing to 2.8 min.", "r²SCAN single point, 25 runs (spin-polarised): from 6 s to 73 s (both of those: 12 atoms, 320 k-points, light settings) on 16 vCPUs, summing to 10 min.", "r²SCAN single point with band energies (12 atoms, 600 k-points, bands at 173 k-points, spin-polarised): 80 s on 16 vCPUs (Intel Xeon).", "Together these used 4.1 vCPU-hours."]}}